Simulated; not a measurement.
{"formula": "CaY2Se2S2", "space_group": "P2/m", "property": "band gap", "method": {"name": "HSE06, without phonons or spin–orbit coupling, but for the values that name the coupling", "program": "dft", "known_error": "In our tests on 150 semiconductors to which it gave 1 to 4 eV, HSE06 missed the measured gap by 0.3 eV on average, and was up to about 1 eV too narrow in ionic ones."}, "notes": ["Coordinates of k are in the reciprocal axes of the conventional cell."], "structure": {"cell": {"a": 6.849, "b": 4.07, "c": 6.934, "beta": 105.11}, "sites": [["Ca", "1a", 0, 0, 0], ["Y", "1f", 0, 0.5, 0.5], ["Y", "1g", 0.5, 0, 0.5], ["Se", "2n", 0.2691, 0.5, 0.2457], ["S", "2m", 0.2228, 0, 0.7148]], "relaxed_in": "r²SCAN+rVV10", "starting_structure": "a calculated one, made by putting other elements into a structure from the Materials Project or the Crystallography Open Database and relaxing it with the learned potential PET-OMat"}, "values": {"band_gap_eV": 2.35, "gap_type": "direct", "valence_top_at": "Γ", "conduction_bottom_at": "Γ", "least_direct_gap_eV": 2.35, "band_gap_with_spin_orbit_eV": 2.33}, "ground_state": {"method": "r²SCAN+rVV10", "program": "dft", "energy_above_hull_meV_per_atom": 38, "band_gap_eV": 1.81, "magnetic_order": "none"}, "notes_on_the_results": {"notes": ["The valence bands are as high at the zone-boundary point k = (0.5, 0, 0), to within 0.01 eV.", "The gap with spin–orbit coupling is HSE06's, less the 0.02 eV that the coupling takes from the gap in r²SCAN on this structure."]}, "run_times": {"this_property": ["HSE06 single point with band energies (7 atoms, 54 k-points, bands at 4 k-points): 18 s on 16 vCPUs (AMD EPYC).", "r²SCAN single point, 2 runs (7 atoms): 8 s (54 k-points) and 16 s (210 k-points) on 4 vCPUs (AMD EPYC).", "r²SCAN single point with band energies, 3 runs (7 atoms, 54 k-points): from 7 s (bands at 10 k-points) to 17 s (bands at 124 k-points) on 4 vCPUs (AMD EPYC), summing to 35 s.", "r²SCAN+SOC single point with band energies (7 atoms, 54 k-points, with a search for the band edges over many further k-points): 10 s on 16 vCPUs (AMD EPYC).", "Together these used 11 vCPU-minutes.", "Of these, the runs added for a study of the band edges with spin–orbit coupling (methods run: r²SCAN, r²SCAN+SOC) used 6.6 vCPU-minutes.", "A calculation may also rest on runs that weren't added for it."]}}